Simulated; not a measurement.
{"formula": "AgMnZrS4", "space_group": "Imma", "property": "altermagnetism and spin splitting", "method": {"name": "r²SCAN", "program": "dft", "known_error": "Its classing of a given order agreed with a second analysis for all 137 antiferromagnets in our tests, and r²SCAN overstated the largest splitting by 40% in the one metal that we set against photoemission (Yang et al., arXiv:2405.12575)."}, "notes": ["The remaining notes are on the crystal's structure and ground state.", "r²SCAN can choose the wrong magnetic order, or give one to a crystal that really has none."], "caution": "The crystal's structure or ground state is in some doubt; see the notes after the results.", "values": {"is_altermagnet": true, "largest_spin_moment_within_a_sphere_μB": 3.73, "wave_type": "d", "mean_splitting_in_the_top_1_eV_of_filled_states_eV": 0.061, "mean_splitting_in_the_bottom_1_eV_of_empty_states_eV": 0.11, "largest_splitting_in_those_filled_states_eV": 0.529, "is_clearly_below_other_sorts_of_order": true, "best_other_order_less_best_altermagnet_meV_per_magnetic_atom": 16}, "structure": {"cell": {"a": 7.194, "b": 7.398, "c": 11.075}, "sites": [["Ag", "4e", 0, 0.25, 0.6454], ["Mn", "4c", 0.25, 0.25, 0.25], ["Zr", "4a", 0, 0, 0], ["S", "8h", 0, 0.0352, 0.2368], ["S", "8i", 0.2416, 0.25, 0.0063]], "relaxed_in": "r²SCAN", "starting_structure": "a calculated one from the Alexandria database"}, "ground_state": {"method": "r²SCAN", "program": "dft", "energy_above_hull_meV_per_atom": 18, "magnetic_order": "antiferromagnetic"}, "notes_on_the_results": {"notes": ["In the calculated order, spins are opposed in all of the Mn–Mn pairs at 3.60 Å. The real crystal's pattern can be another.", "It is an altermagnet, of d-wave type. No translation or inversion takes one spin's atoms to the other's, but a twofold rotation does. So the two spins' bands are split, with a sign that changes across two surfaces through Γ. Of the orders that were searched, the best that isn't an altermagnet lies 16 meV per Mn higher. That compares the best order of each sort on the structure and k-points of the search's rougher runs, and so leaves out what each gains by relaxing. An order that alternates from cell to cell is no altermagnet. For each of the 4 distinct ways to double the cell, the one that is most like this order was also run, with no atom moved from this order's own relaxed structure. The lowest of those, which alternates across the (011) planes, lies 17 meV per Mn higher. The energy that is given for the best other order counts the lowest of the doubled cells too.", "The splittings leave out spin–orbit coupling, and are between each band and the same band of the other spin at its k-point. A mean splitting is over a mesh of 251 k-points that is skewed to keep off the planes where symmetry allows no splitting. The largest splitting found in the top 1 eV of the filled states is 0.53 eV, between −0.53 and 0.00 eV from the valence top, at the zone-boundary point k = (0.5, 0, 0.5). Bands are paired in order of energy, which understates a splitting where they cross. Here k is in the reciprocal axes of the conventional cell.", "The remaining notes are on the crystal's structure and ground state.", "Calculated moments can open a gap as narrow as this crystal's in one that is really a metal, as r²SCAN's do in TaSe₂, though a real gap may also be wider."]}, "run_times": {"this_property": ["r²SCAN single point with band energies (14 atoms, 128 k-points, bands at 125 k-points, spin-polarised): 32 s on 16 vCPUs (AMD EPYC).", "r²SCAN single point (14 atoms, 4×4×4 k-mesh, spin-polarised): 26 s on 4 vCPUs (AMD EPYC).", "r²SCAN single point, 4 runs (28 atoms, 32 k-points, spin-polarised): 13 to 25 s each on 16 vCPUs (AMD EPYC), summing to 72 s.", "Together these used 29 vCPU-minutes."]}}